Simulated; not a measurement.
{"material": "amorphous SiO₂/largely crystalline HfO₂ with an oxide layer of 75% C and 25% La", "family": "dipole layers between amorphous silica and largely crystalline hafnia", "design": {"dopant": "La", "codopant": "C", "share": 75}, "added_cations_1e14_per_cm2": {"C": 5.44, "La": 1.81}, "method": "Learned potentials made this structure. NEP89 quenched the two films, and PET-MAD relaxed them, and then, with every mass set to 25 u, melted the middle of the stack at 5000 K, held it at 3200 K for 4.5 ps, cooled it to 1400 K in 9 ps and then to 100 K, and relaxed it. r²SCAN at 500 eV (PAW, Γ point, dipole correction) then relaxed it for up to 12 steps, towards 0.12 eV/Å. Atoms tagged 0 stayed where the potentials put them, and those tagged 2 moved as one body. The undoped stacks' and crystalline oxides' values were calculated beforehand in the DFT code, with the same PAW files. A threshold shift is the vacuum step of a blank, which is the same stack with a layer of HfO₂, less this stack's. In trials with C alone, no chain of bonds joined the silica to the hafnia in 12 of 16 cells. The shift of such a cell is that of two separate faces with the oxide between them, and not of a bonded gate stack. About half of the carbon was free CO₂.", "check_against_measurements": "This method missed its check: for six elements, differences between mean shifts were 0.32 V off, where 0.25 was allowed and predicting no change gives 0.44. That supports a large change's direction, and not its size. The other quantities are unchecked.", "limits": "There is no silicon channel, gate metal or fixed charge, and the layer was put at the interface by hand. The potentials have no explicit long-range electrostatics. PET-MAD's energies favour large dipoles more than r²SCAN's do, so it probably exaggerates differences between layers. The slab's free faces can set its gap. The melt's height is fixed by an assumed volume for each oxide, which the added thickness mostly repeats.", "note": "This is one small glass. Its step scatters from glass to glass by 0.6 to 1.2 V, depending on the layer, so only the mean of many is a prediction. A state's shares are as the DFT code divides it among the atoms, and another division would give other shares.", "zero_of_the_shifts": "The blank only adds HfO₂ to HfO₂, which should shift nothing, yet its vacuum step lies 0.26 ± 0.05 V from that of the stack with no layer, for an unknown cause. So the zero of these shifts is unsure by about that much, and those from the blank were mostly more negative than the measured ones.", "r2SCAN": {"vacuum_step_hafnia_less_silica_eV": -1.087, "slab_gap_eV": 4.339, "highest_filled_state_shares": {"O": 0.92, "Si": 0.0, "Hf": 0.08, "C": 0.0, "La": 0.0}, "lowest_empty_state_shares": {"O": 0.4, "Si": 0.0, "Hf": 0.6, "C": 0.0, "La": 0.0}, "threshold_shift_V": -0.593, "largest_force_left_eV_per_angstrom": 0.292, "dopants": {"C": {"effective_coordination_number": 2.16, "oxygen_bond_angstrom": 1.181, "share_of_its_oxygens_on_Si": 0.0, "share_of_its_oxygens_on_Hf": 0.31}, "La": {"effective_coordination_number": 3.79, "oxygen_bond_angstrom": 2.335, "share_of_its_oxygens_on_Si": 0.62, "share_of_its_oxygens_on_Hf": 0.12}}, "Si_O_Si_bridges": 45, "oxygens_on_one_Si": 6, "O_O_bonds": 0}, "structure_from_the_learned_potentials": {"cell_angstrom": [10.5, 10.5, 30.0], "elements": "O O Si O O Si O Si Si O O O Si O O O O O O O O O O Si O O O O O Si Si O Si Si O O O O Si O O O O Si Si O Si Si Si O O Si Si O Si O O O Si O O O Si O Si O O Si O O O Si O O Hf O O O Hf O Hf O O O O O O Hf O O Hf O O O O O Hf O Hf O Hf O Hf O Hf Hf O Hf Hf Hf O Hf O O Hf O O Hf O Hf O Hf O O O O O O O O Hf Hf O Hf O O O O Hf O Hf O O O O C La O O C O O O C O C C O O O C O O O La O O", "tags": "10111001000001111011110001100110010111100010001010000010110100100001101012122121121112211211112112221122221222212121212211221221111211122221121211111111111111111111111", "positions_angstrom": [[7.334, 7.964, 11.625], [4.267, 9.809, 8.684], [1.621, 1.327, 11.393], [2.154, 6.158, 14.259], [0.991, 2.786, 11.496], [1.011, 0.326, 6.637], [6.202, 9.382, 6.764], [10.164, 9.374, 11.842], [4.406, 6.244, 7.106], [1.91, 1.123, 5.536], [3.037, 5.492, 7.496], [6.726, 3.792, 5.076], [10.164, 8.204, 6.524], [1.26, 6.963, 9.76], [2.819, 1.111, 12.467], [0.485, 0.236, 11.747], [9.577, 4.1, 10.302], [7.624, 4.59, 7.494], [3.05, 9.615, 10.767], [9.149, 9.3, 13.115], [4.14, 4.652, 12.919], [2.248, 1.24, 9.869], [8.337, 10.475, 7.754], [10.288, 6.881, 9.066], [7.386, 8.302, 8.803], [1.638, 4.045, 9.222], [9.239, 9.348, 10.501], [5.408, 3.419, 7.358], [9.9, 5.67, 8.06], [3.904, 10.448, 11.95], [7.934, 8.151, 13.168], [10.489, 1.35, 7.342], [3.357, 1.663, 6.062], [1.505, 6.823, 11.359], [8.288, 2.269, 6.423], [0.919, 5.32, 11.599], [3.018, 6.841, 11.88], [4.655, 7.018, 13.971], [8.149, 8.155, 10.242], [9.252, 4.658, 5.572], [2.946, 2.609, 7.343], [0.332, 9.541, 5.911], [5.147, 0.84, 11.483], [2.288, 4.052, 7.672], [7.985, 3.82, 6.104], [8.599, 2.178, 9.058], [8.241, 3.18, 10.273], [4.647, 9.438, 7.143], [2.827, 10.328, 9.259], [0.233, 6.815, 5.889], [1.908, 10.267, 7.861], [6.268, 4.406, 8.347], [8.918, 1.454, 7.661], [4.84, 5.424, 5.74], [3.474, 6.079, 13.296], [10.433, 8.205, 8.138], [4.235, 9.492, 13.201], [6.712, 3.909, 9.823], [7.622, 9.087, 7.418], [9.088, 6.839, 10.129], [4.16, 0.255, 6.29], [5.475, 5.844, 8.314], [0.685, 4.073, 10.57], [4.175, 7.852, 6.896], [10.364, 5.351, 6.528], [8.543, 8.26, 6.365], [1.026, 4.237, 6.67], [5.08, 8.552, 14.213], [8.639, 6.907, 13.887], [4.233, 2.712, 5.146], [7.758, 2.662, 11.687], [5.255, 3.833, 5.761], [0.282, 4.239, 21.3], [6.731, 0.737, 24.864], [6.881, 9.376, 20.811], [6.734, 4.236, 24.873], [1.48, 0.735, 24.864], [8.062, 4.275, 21.062], [2.775, 9.477, 24.495], [0.054, 9.575, 19.245], [7.078, 6.13, 20.665], [9.501, 2.485, 23.104], [5.574, 4.346, 21.306], [1.544, 9.937, 15.839], [0.748, 7.707, 21.037], [9.173, 7.737, 24.916], [6.779, 5.983, 22.912], [6.857, 2.496, 20.724], [0.283, 2.54, 19.25], [6.776, 9.487, 22.906], [1.775, 5.856, 20.761], [0.235, 0.762, 21.215], [5.823, 9.54, 19.1], [3.406, 6.245, 19.86], [6.78, 2.493, 22.91], [9.508, 1.154, 17.053], [9.488, 4.212, 19.662], [1.528, 5.981, 22.912], [2.778, 2.481, 24.498], [6.732, 7.738, 24.865], [4.511, 4.56, 19.639], [10.088, 7.566, 17.098], [8.027, 9.483, 24.49], [4.248, 9.479, 23.104], [0.114, 0.735, 23.39], [8.028, 2.483, 24.494], [5.981, 5.733, 19.111], [8.028, 5.984, 24.497], [2.777, 5.978, 24.499], [0.113, 7.734, 23.391], [3.921, 7.731, 24.922], [4.353, 0.48, 19.52], [3.926, 4.229, 24.924], [1.817, 3.025, 15.209], [5.362, 7.731, 23.394], [8.557, 5.893, 19.098], [4.25, 5.981, 23.111], [9.508, 0.891, 19.353], [1.48, 7.73, 24.867], [0.117, 4.234, 23.394], [8.061, 10.328, 18.022], [1.541, 9.619, 20.661], [9.172, 0.731, 24.915], [9.499, 9.485, 23.099], [7.02, 7.734, 17.221], [3.92, 0.726, 24.917], [1.53, 2.491, 22.911], [2.768, 1.006, 20.703], [5.819, 7.704, 21.321], [5.244, 2.544, 19.501], [6.02, 9.946, 17.095], [5.367, 4.233, 23.398], [5.558, 0.636, 21.24], [1.504, 2.48, 20.853], [3.068, 9.389, 19.518], [4.253, 2.483, 23.111], [1.526, 9.482, 22.908], [9.176, 4.232, 24.918], [5.362, 0.731, 23.392], [8.04, 0.641, 20.71], [9.909, 7.474, 19.025], [1.483, 4.234, 24.872], [5.067, 2.866, 15.531], [9.5, 5.984, 23.108], [8.239, 2.627, 19.17], [8.191, 4.201, 14.188], [0.179, 7.097, 14.975], [2.772, 3.954, 20.59], [0.537, 5.752, 19.208], [6.827, 6.647, 16.843], [4.909, 9.024, 15.753], [7.551, 0.541, 16.022], [4.74, 0.767, 17.546], [1.286, 3.88, 15.768], [6.684, 8.735, 13.994], [8.422, 0.54, 16.958], [4.582, 3.394, 16.425], [9.312, 4.218, 14.462], [0.622, 8.034, 12.079], [1.957, 1.049, 17.45], [1.749, 0.242, 16.646], [4.074, 3.966, 17.307], [8.264, 7.998, 20.335], [7.054, 4.163, 13.965], [5.5, 2.992, 12.107], [0.748, 4.723, 16.365], [6.67, 5.602, 16.395]]}, "structure_after_r2SCAN": {"cell_angstrom": [10.5, 10.5, 30.0], "elements": "O O Si O O Si O Si Si O O O Si O O O O O O O O O O Si O O O O O Si Si O Si Si O O O O Si O O O O Si Si O Si Si Si O O Si Si O Si O O O Si O O O Si O Si O O Si O O O Si O O Hf O O O Hf O Hf O O O O O O Hf O O Hf O O O O O Hf O Hf O Hf O Hf O Hf Hf O Hf Hf Hf O Hf O O Hf O O Hf O Hf O Hf O O O O O O O O Hf Hf O Hf O O O O Hf O Hf O O O O C La O O C O O O C O C C O O O C O O O La O O", "tags": "10111001000001111011110001100110010111100010001010000010110100100001101012122121121112211211112112221122221222212121212211221221111211122221121211111111111111111111111", "positions_angstrom": [[7.277, 8.007, 11.57], [4.267, 9.809, 8.684], [1.656, 1.278, 11.414], [2.302, 5.8, 14.126], [1.094, 2.769, 11.528], [1.011, 0.326, 6.637], [6.202, 9.382, 6.764], [10.17, 9.349, 11.837], [4.406, 6.244, 7.106], [1.91, 1.123, 5.536], [3.037, 5.492, 7.496], [6.726, 3.792, 5.076], [10.164, 8.204, 6.524], [1.274, 6.942, 9.714], [2.856, 0.923, 12.454], [0.477, 0.223, 11.755], [9.59, 4.043, 10.361], [7.624, 4.59, 7.494], [2.91, 9.456, 10.685], [9.11, 9.268, 13.067], [4.131, 4.403, 12.58], [2.298, 1.201, 9.894], [8.337, 10.475, 7.754], [10.288, 6.881, 9.066], [7.386, 8.302, 8.803], [1.644, 4.028, 9.228], [9.273, 9.321, 10.477], [5.408, 3.419, 7.358], [9.9, 5.67, 8.06], [3.843, 10.192, 11.877], [7.888, 8.139, 13.106], [10.489, 1.35, 7.342], [3.357, 1.663, 6.062], [1.532, 6.801, 11.3], [8.288, 2.269, 6.423], [0.893, 5.324, 11.576], [3.048, 6.74, 11.785], [4.799, 6.698, 13.726], [8.151, 8.157, 10.227], [9.252, 4.658, 5.572], [2.946, 2.609, 7.343], [0.332, 9.541, 5.911], [5.127, 0.498, 11.391], [2.288, 4.052, 7.672], [7.985, 3.82, 6.104], [8.599, 2.178, 9.058], [8.238, 3.15, 10.276], [4.647, 9.438, 7.143], [2.81, 10.286, 9.243], [0.233, 6.815, 5.889], [1.908, 10.267, 7.861], [6.268, 4.406, 8.347], [8.918, 1.454, 7.661], [4.84, 5.424, 5.74], [3.545, 5.815, 13.092], [10.433, 8.205, 8.138], [4.114, 9.16, 13.074], [6.736, 3.893, 9.812], [7.622, 9.087, 7.418], [9.088, 6.833, 10.131], [4.16, 0.255, 6.29], [5.475, 5.844, 8.314], [0.706, 4.032, 10.591], [4.175, 7.852, 6.896], [10.364, 5.351, 6.528], [8.543, 8.26, 6.365], [1.026, 4.237, 6.67], [5.013, 8.254, 14.07], [8.55, 6.84, 13.725], [4.233, 2.712, 5.146], [7.75, 2.507, 11.63], [5.255, 3.833, 5.761], [0.546, 4.064, 20.674], [7.026, 0.576, 24.248], [7.147, 9.214, 20.207], [7.029, 4.076, 24.258], [1.774, 0.574, 24.249], [8.34, 4.087, 20.442], [3.07, 9.317, 23.88], [0.346, 9.422, 18.649], [7.339, 5.954, 20.067], [9.796, 2.324, 22.489], [5.848, 4.194, 20.685], [1.606, 9.059, 14.853], [1.022, 7.546, 20.432], [9.467, 7.576, 24.301], [7.074, 5.823, 22.296], [7.141, 2.322, 20.095], [0.568, 2.356, 18.589], [7.071, 9.326, 22.291], [2.062, 5.678, 20.141], [0.505, 0.617, 20.606], [6.087, 9.351, 18.496], [3.688, 6.075, 19.254], [7.075, 2.333, 22.294], [9.706, 0.982, 16.416], [9.753, 4.046, 19.027], [1.822, 5.82, 22.296], [3.073, 2.32, 23.882], [7.026, 7.577, 24.25], [4.785, 4.388, 19.017], [10.274, 7.434, 16.613], [8.322, 9.323, 23.875], [4.542, 9.319, 22.489], [0.408, 0.574, 22.775], [8.323, 2.322, 23.879], [6.252, 5.567, 18.508], [8.323, 5.823, 23.881], [3.071, 5.818, 23.884], [0.408, 7.573, 22.775], [4.216, 7.57, 24.306], [4.631, 0.3, 18.906], [4.221, 4.069, 24.308], [1.73, 2.632, 15.082], [5.657, 7.571, 22.778], [8.83, 5.747, 18.547], [4.545, 5.821, 22.496], [9.775, 0.714, 18.703], [1.774, 7.57, 24.251], [0.411, 4.074, 22.779], [8.32, 10.106, 17.409], [1.825, 9.472, 20.06], [9.467, 0.571, 24.3], [9.794, 9.324, 22.483], [7.237, 7.468, 16.636], [4.215, 0.565, 24.302], [1.825, 2.33, 22.295], [3.025, 0.866, 20.022], [6.092, 7.54, 20.712], [5.53, 2.378, 18.886], [6.218, 9.673, 16.502], [5.662, 4.073, 22.783], [5.832, 0.469, 20.626], [1.752, 2.322, 20.226], [3.369, 9.193, 18.97], [4.547, 2.323, 22.495], [1.821, 9.321, 22.292], [9.47, 4.071, 24.302], [5.656, 0.571, 22.776], [8.318, 0.468, 20.073], [10.184, 7.328, 18.527], [1.778, 4.073, 24.257], [5.104, 2.575, 14.87], [9.795, 5.823, 22.492], [8.511, 2.456, 18.546], [8.205, 4.286, 13.557], [0.233, 6.701, 14.601], [3.037, 3.779, 19.942], [0.815, 5.59, 18.602], [7.25, 6.329, 16.37], [4.761, 8.652, 15.602], [7.708, 0.39, 15.459], [5.016, 0.583, 16.941], [1.034, 3.417, 15.558], [6.614, 8.691, 13.966], [8.615, 0.358, 16.354], [4.69, 3.115, 15.802], [9.349, 4.176, 13.686], [0.642, 7.997, 12.053], [2.168, 0.124, 16.472], [1.894, -0.664, 15.678], [4.258, 3.709, 16.707], [8.538, 7.847, 19.775], [7.05, 4.371, 13.474], [5.482, 2.669, 12.016], [0.337, 4.222, 16.044], [7.299, 5.228, 16.027]]}, "run_times": ["melt and quench of 2 cells with the learned potential PET-MAD, 64 runs (167 atoms): 2,798 to 6,594 s each on 4 vCPUs (AMD EPYC, Intel Xeon).", "r²SCAN relaxation, 121 runs (167 atoms): 194 to 1,022 s each on 16 vCPUs (AMD EPYC, Intel Xeon).", "HSE06 single point, 4 runs (167 atoms): 457 to 934 s each on 16 vCPUs (AMD EPYC, Intel Xeon)."]}